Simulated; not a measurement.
{"material": "amorphous Ge₄₂As₇Te₂₉Se₂₂", "family": "selector and phase-change alloys", "design": {"base": "Ge", "second": "Se", "second_percent": 22, "third": "As", "third_percent": 7, "fourth": "Te", "fourth_percent": 29}, "nominal_atomic_percent": {"As": 7.0, "Ge": 42.0, "Se": 22.0, "Te": 29.0}, "method": "One cell of this glass, which learned potentials quenched from the melt and DFT then relaxed. One cell's values scatter about the glass's. The melts were cooled under a load, which was chosen to bring six trial glasses near their measured densities. So fast a quench leaves more disorder than a real glass has, and the composition may really crystallise or unmix. VASP then calculated the cells in r²SCAN+rVV10 at one k-point, without spin. A cell counts as relaxed if no force is over 0.15 eV/Å. A learned potential proposes how the ions follow a strain or a field, and directions in which it slides are pinned. That can leave one cell's modulus a fifth too high. The moduli are Voigt's averages, an upper bound. Neighbours are counted within 0.4 Å of the sum of their covalent radii but not across four-membered rings, and their means are over the atoms. The mean bond length averages each kind of bond's median. The formation energy is from the elements' crystals and molecules, whose runs had their own cutoff and k-meshes, with no correction. The electrons' responses are plain r²SCAN's. The spectrum is of independent electrons on a finer mesh, with the empty bands raised by HSE06's shift. Tauc's line is fitted where α is 100,000 to 400,000 per cm. The index is at 1550 nm, from that spectrum alone. The index leaves out the defects' absorption, below the Tauc gap or under 0.25 eV in r²SCAN. A nearly gapless cell's index can be a fifth from the others'.", "check_against_measurements": {"summary": "Against measurements on chalcogenide films and glasses, this method's mean error, and its root-mean-square error in a change, were: density 3% low and 4% (32 cases, and 1 with no value); Young's modulus 14% low and 20% (32 cases); index 7% high and 11% (18 cases); dielectric constant κ 4% high and 24% (8 cases, and 2 with no value); Tauc gap 22% low and 29% (27 cases). Over amorphous materials of all sorts, they were 1% high and 2% for 50 bond lengths, and 1% high and 13% for 53 coordination numbers. Between like materials the Tauc gap did no better than predicting no change. There were too few cases to judge dielectric constant κ. No formation energy or thermal conductivity was compared.", "properties": {"density": {"bar": "met", "least_change_taken_as_resolved": "10%"}, "Young's modulus": {"bar": "missed, with an error in a change of 20%, against a bar of 13% and 44% for predicting no change", "least_change_taken_as_resolved": "22%"}, "refractive index": {"bar": "missed, with an error in a change of 11%, against a bar of 3.5% and 22% for predicting no change", "least_change_taken_as_resolved": "13%"}, "mean bond length": {"bar": "missed, with an error in a change of 2.7% among films, against a bar of 2% and 22% for predicting no change", "least_change_taken_as_resolved": "4%"}, "mean coordination number": {"bar": "missed, with an error in a change of 13% (15% among films), against a bar of 10% and 69% for predicting no change", "least_change_taken_as_resolved": "17%"}}, "failed": {"Tauc gap, between like materials": "an error in a change of 29%, against a bar of 9% and 24% for predicting no change"}}, "atoms_in_the_cell": {"As": 6, "Ge": 42, "Se": 22, "Te": 29}, "density_g_per_cm3": 5.057, "youngs_modulus_gpa": 25.602, "mean_coordination": 2.949, "mean_bond_length_angstrom": 2.562, "formation_energy_ev_per_atom": -0.021, "static_dielectric_constant": 21.004, "refractive_index": 3.857, "tauc_gap_ev": 0.624, "bulk_modulus_gpa": 19.26, "shear_modulus_gpa": 10.013, "electronic_dielectric_constant": 12.361, "hse06_gap_between_levels_at_gamma_ev": 0.798, "failures": [], "structure_from_the_learned_potential": {"cubic_cell_side_angstrom": 14.298, "positions_angstrom": {"As": [[2.063, 3.31, 1.091], [3.823, 13.371, 10.902], [1.377, 13.42, 11.038], [7.386, 8.535, 13.775], [0.268, 3.023, 9.509], [5.555, 2.391, 10.488]], "Ge": [[8.767, 0.197, 6.411], [4.587, 6.314, 2.296], [12.485, 4.81, 2.506], [12.221, 9.663, 14.141], [0.615, 1.927, 2.504], [8.699, 10.238, 0.714], [7.593, 11.326, 7.402], [1.571, 0.623, 6.065], [12.144, 8.621, 10.254], [1.297, 0.832, 9.18], [10.042, 2.919, 12.192], [13.237, 6.023, 7.491], [12.305, 8.206, 1.942], [4.227, 10.008, 6.013], [1.953, 8.395, 1.107], [6.766, 3.37, 7.018], [10.351, 0.467, 3.171], [11.745, 0.312, 13.608], [13.845, 11.357, 5.324], [5.193, 9.113, 0.515], [11.728, 5.478, 4.78], [2.835, 7.495, 8.315], [0.11, 9.51, 10.719], [8.173, 3.399, 4.959], [5.193, 13.536, 5.88], [3.857, 4.129, 9.616], [1.536, 12.882, 4.621], [4.317, 1.134, 12.153], [6.595, 6.536, 9.023], [2.266, 2.239, 13.115], [13.005, 12.646, 2.03], [5.465, 7.842, 7.122], [0.504, 5.244, 1.524], [8.722, 6.507, 2.111], [9.606, 8.006, 7.774], [6.694, 12.649, 13.312], [4.624, 11.631, 12.441], [7.243, 9.609, 11.565], [9.629, 0.123, 9.965], [4.431, 4.117, 6.323], [6.215, 4.102, 12.081], [12.717, 1.89, 10.719]], "Se": [[7.224, 1.128, 7.936], [8.284, 7.917, 10.109], [7.121, 11.916, 1.278], [5.542, 6.139, 5.391], [12.382, 3.004, 12.837], [12.033, 13.257, 4.22], [10.89, 5.719, 1.007], [5.408, 8.662, 2.809], [0.634, 0.474, 12.92], [9.382, 0.975, 13.329], [13.987, 0.254, 7.507], [10.548, 2.611, 9.798], [7.717, 9.045, 6.381], [4.971, 9.776, 10.964], [5.14, 6.013, 10.941], [10.086, 1.909, 5.286], [3.25, 0.986, 7.78], [12.252, 4.036, 6.587], [3.602, 10.916, 0.161], [3.871, 7.187, 14.208], [8.043, 4.678, 8.594], [5.05, 11.658, 7.645]], "Te": [[12.173, 6.078, 9.848], [3.897, 11.917, 3.995], [11.053, 10.166, 8.524], [8.639, 5.012, 12.571], [9.656, 9.022, 2.852], [4.962, 3.906, 14.284], [4.486, 2.678, 4.009], [1.964, 7.756, 10.827], [7.046, 2.805, 2.778], [1.887, 6.584, 3.306], [0.081, 10.705, 13.047], [12.425, 7.801, 5.735], [0.865, 11.287, 8.951], [1.396, 13.785, 2.143], [5.96, 0.76, 14.085], [1.464, 5.462, 7.363], [1.624, 9.528, 6.855], [14.109, 10.301, 2.841], [1.666, 4.194, 11.44], [12.255, 2.21, 2.098], [10.754, 8.389, 12.426], [12.086, 13.618, 11.041], [9.126, 5.855, 4.782], [10.813, 11.883, 0.38], [10.666, 13.449, 7.692], [8.45, 11.914, 11.481], [7.685, 12.689, 4.88], [1.255, 2.906, 4.836], [0.038, 7.008, 14.01]]}}, "structure_relaxed_by_dft": {"cubic_cell_side_angstrom": 14.317, "positions_angstrom": {"As": [[2.23, 3.351, 1.017], [3.698, 13.373, 10.906], [1.188, 13.245, 10.994], [7.226, 8.637, 13.762], [0.2, 2.893, 9.495], [5.533, 2.374, 10.629]], "Ge": [[8.902, 0.227, 6.636], [4.399, 6.435, 2.367], [12.542, 4.789, 2.395], [12.198, 9.608, 14.176], [0.654, 1.886, 2.346], [8.629, 10.262, 0.714], [7.766, 11.261, 7.51], [1.542, 0.628, 6.016], [12.295, 8.58, 10.349], [1.155, 0.653, 9.166], [9.985, 3.067, 12.318], [13.431, 6.018, 7.538], [12.314, 8.282, 2.047], [4.741, 10.159, 5.605], [1.674, 8.432, 0.863], [6.821, 3.411, 7.008], [10.304, 0.335, 3.385], [11.773, 0.667, 13.868], [0.061, 11.047, 5.613], [5.058, 9.176, 0.521], [11.929, 5.471, 4.731], [2.924, 7.681, 7.911], [0.187, 9.637, 10.743], [8.302, 3.342, 4.997], [5.385, 13.611, 6.126], [3.887, 4.063, 9.592], [1.704, 12.859, 4.657], [4.169, 1.117, 12.218], [6.486, 6.602, 9.006], [2.152, 2.273, 13.119], [12.869, 12.695, 2.119], [5.592, 7.959, 6.984], [0.55, 5.197, 1.385], [8.72, 6.363, 2.102], [9.68, 7.887, 7.824], [6.553, 12.679, 13.408], [4.491, 11.681, 12.501], [7.047, 9.695, 11.543], [9.65, 0.15, 10.275], [4.531, 4.216, 6.22], [6.099, 4.155, 12.181], [12.685, 1.942, 10.863]], "Se": [[7.296, 1.228, 8.059], [8.149, 8.038, 10.105], [7.135, 12.009, 1.348], [5.693, 6.205, 5.254], [12.359, 3.134, 12.962], [11.958, 13.151, 4.372], [10.801, 5.527, 0.952], [5.348, 8.75, 2.818], [0.54, 0.607, 13.176], [9.313, 1.154, 13.454], [13.911, 0.251, 7.382], [10.513, 2.648, 9.936], [8.015, 9.036, 6.338], [4.73, 9.771, 11.06], [5.008, 6.016, 10.943], [10.226, 1.889, 5.454], [3.159, 0.896, 7.82], [12.45, 4.045, 6.565], [3.518, 11.024, 0.258], [3.756, 7.267, 14.199], [7.993, 4.748, 8.633], [5.19, 11.564, 7.655]], "Te": [[12.325, 6.033, 9.897], [4.196, 12.333, 3.965], [11.271, 9.973, 8.454], [8.547, 5.166, 12.531], [9.639, 8.955, 2.791], [5.083, 3.985, 0.212], [4.499, 2.681, 3.974], [1.878, 7.738, 10.414], [7.209, 2.55, 2.865], [1.638, 6.697, 3.225], [0.148, 10.587, 13.218], [12.404, 7.817, 5.841], [0.674, 11.427, 8.967], [1.291, 13.669, 2.169], [5.777, 0.729, 14.214], [1.639, 5.428, 7.207], [2.16, 9.265, 5.808], [14.028, 10.353, 2.877], [1.621, 4.166, 11.33], [12.26, 2.137, 2.237], [10.736, 8.396, 12.42], [12.141, 13.732, 11.263], [9.295, 5.788, 4.757], [10.721, 11.812, 0.293], [10.663, 13.402, 8.029], [8.13, 12.095, 11.374], [7.853, 12.736, 5.041], [1.346, 2.874, 4.687], [14.296, 6.799, 13.777]]}}, "run_times": ["melt and quench on a learned NEP in LAMMPS, and an anneal on PET-MAD-S 1.6, 6 runs (99 to 101 atoms): 989 to 1,015 s each on 4 vCPUs (AMD EPYC).", "r²SCAN+rVV10 relaxation in VASP, 6 runs (99 to 101 atoms): 392 to 2,723 s each on 16 vCPUs (AMD EPYC, Intel Xeon).", "r²SCAN response to a field in VASP, 3 runs (99 to 101 atoms): 1,666 to 3,200 s each on 16 vCPUs (AMD EPYC).", "r²SCAN+rVV10 force constants in VASP, 3 runs (99 to 101 atoms): 508 to 692 s each on 16 vCPUs (AMD EPYC, Intel Xeon).", "r²SCAN+rVV10 elastic constants in VASP, 6 runs (99 to 101 atoms): 604 to 1,466 s each on 16 vCPUs (AMD EPYC, Intel Xeon).", "HSE06 levels in VASP, 4 runs (99 to 101 atoms): 197 to 312 s each on 16 vCPUs (AMD EPYC, Intel Xeon).", "r²SCAN optical spectrum in VASP, 4 runs (99 to 101 atoms): 341 to 815 s each on 16 vCPUs (AMD EPYC, Intel Xeon).", "r²SCAN response to a field in VASP, with no result: 125 s on 16 vCPUs (AMD EPYC)."]}